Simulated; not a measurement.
{"formula": "Tb3Al2", "space_group": "P4_2/mnm", "property": "surface energy and work function", "of": {"face": "(1 0 0)", "terminations": ["2 Al, with Tb at 0.28 Å beneath it as cut", "2 Tb, with 2 Al at 0.97 Å beneath it as cut"]}, "method": {"name": "r²SCAN on a slab", "program": "our DFT code", "known_error": "In our r²SCAN tests on four faces of Fe and Ni, work functions were 0.25 to 1.0 eV too low, and Fe's mean surface energy matched measurement; other magnets' are untested."}, "notes": ["The slab was started in the crystal's magnetic order, and no other was tried at the face.", "The surface stress is rough: in our test on one face of a metal, it went from 0.8 to 1.9 N/m with the mesh and the thickness.", "The cut breaks 19.0 Tb–Al (3.11 to 3.33 Å), 17.5 Tb–Tb (3.52 to 3.90 Å) and 3.2 Al–Al (2.76 Å) bonds per nm², for the two new faces together.", "The slab's two sides differ, so its energy and stress are their means, and any pair of numbers is in the order of the terminations.", "The slab is bare and stoichiometric. A learned potential (PET-OMat) chose its cut and starting positions, from which r²SCAN relaxed it, with its middle held. A reconstruction may have been missed, and no other thickness was tried.", "The remaining notes are on the crystal's structure and ground state.", "Tb is calculated as trivalent, with its 4f electrons held in the core, so their moment and levels are left out. Its PAW file is pslibrary's, regenerated with an added f projector that was set by agreement with VASP."], "caution": "The crystal's structure or ground state is in some doubt; see the notes after the results.", "values": {"mean_surface_energy_J_per_m2": 1.17, "work_function_eV": [3.36, 3.15], "mean_tensile_surface_stress_averaged_over_directions_N_per_m": 0.8, "outer_atoms_move_out_from_slab_middle_A": [{"Al": -0.24}, {"Tb": -0.27}]}, "structure": {"cell": {"a": 8.259, "c": 7.63}, "sites": [["Tb", "4d", 0, 0.5, 0.25], ["Tb", "4f", 0.1507, 0.1507, 0], ["Tb", "4g", 0.2975, 0.7025, 0], ["Al", "8j", 0.382, 0.382, 0.1936]], "relaxed_in": "r²SCAN", "starting_structure": "a calculated one from the Materials Project", "slab": {"atoms": 40, "thickness_A": 16.5, "surface_cell": {"a": 7.63, "b": 8.26, "gamma": 90.0}}}, "ground_state": {"method": "r²SCAN", "program": "our DFT code", "energy_above_hull_meV_per_atom": 18, "magnetic_order_without_4f_moments": "antiferromagnetic"}, "notes_on_the_results": {"notes": ["Another cut of this face gives 1.17 J/m².", "The remaining notes are on the crystal's structure and ground state.", "Only some starts reach its moments, and DFT often gives such a metal moments that the real one lacks, so this one's may not be real. In the real crystal, ordered 4f spins can induce such weak moments, and set their order."]}, "run_times": {"this_property": ["The learned potential PET-OMat, first guess at the structure, which DFT may not use (20 atoms): 15 s on 4 vCPUs (AMD EPYC).", "The learned potential PET-OMat, screening and relaxations of candidate slabs, 4 runs: from 48 s (at most 96 atoms, 1 face) to 4.5 min (at most 96 atoms, 13 faces) on 16 vCPUs (AMD EPYC), summing to 8.4 min.", "Our DFT code, r²SCAN relaxation in a fixed cell, 4 runs (spin-polarised, cell with vacuum): from 7.8 min (40 atoms, 20 k-points, 5 steps) to 32 min (80 atoms, 15 k-points, 6 steps) on 16 vCPUs (Intel Xeon), summing to 69 min.", "Our DFT code, r²SCAN single point, 8 runs (spin-polarised): from 2.6 min (20 atoms, 441 k-points) to 56 min (80 atoms, 32 k-points, cell with vacuum) on 16 vCPUs, summing to 2.4 h.", "Together these used 59 vCPU-hours.", "These runs were for 4 cuts of its faces together."]}}